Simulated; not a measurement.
{"material": "amorphous La₀.₇Ca₀.₃O₁.₃₅ on GaN", "family": "amorphous insulators on GaN and silicon carbide", "design": {"channel": "GaN", "host": "La", "guest": "Ca", "share": 0.3, "nitrogen": 0}, "what": "one cell of amorphous La₀.₇Ca₀.₃O₁.₃₅", "formula": "Ca12La28O54", "method": "Quenched from the melt with the learned potential PET-MAD, which also gave the vibrations, and relaxed with its cell in r²SCAN (our DFT code). The gap with vibrations is from one snapshot, so its difference from the gap at rest is noisy. A gap is at Γ. It passes over one filled level for every 20 anions, and up to as many empty ones that are spread over fewer than ten atoms. The optical permittivity is from r²SCAN in VASP.", "check_against_measurements": {"summary": "Barriers for holes were compared with 18 photoemission values from three groups, mostly of simple oxides on GaN. A change of insulator within one group's values was 0.63 eV off, against 1.03 eV for predicting no change, but among the metal oxides alone it was hardly better than predicting no change. Barriers for electrons failed the same check (1.6 eV off, no better than no change), and oxynitrides, the interface's own dipole and the other properties are unchecked.", "properties": {"barrier for holes": {"bar": "missed, with an error in a change of 0.63 eV, where 0.5 was allowed and predicting no change gives 1.03", "least_change_taken_as_resolved": "0.65 eV"}}, "failed": {"barrier for electrons": "an error in a change of 1.63 eV, against a bar of 0.50 and 1.60 for predicting no change"}}, "known_limit": "Against 12 measured cases on GaN and SiC, ten of this method's conduction edges were within about 0.8 eV, as often high as low. MgO's was about 3 eV too low, and that of an oxide of Al and Ti 1.5 eV too high. So a change in the barrier for electrons between insulators was no better than predicting none.", "caveats": ["By our own rule, a cell is partly crystallised if its cations' strongest Bragg peak is over half a perfect crystal's. Glassy ones have 0.15 to 0.4 of it, and some lie between.", "The hybrid's gaps of these glasses can miss those of real films by about 2 eV either way. Silica's is 9.9 eV against a measured 8.9 (Afanas'ev and Stesmans, 2000), and MgO's barriers on GaN are 2.3 eV for holes and 0.1 for electrons, against a measured 1.2 and 2.8 (Supardan and colleagues, 2019)."], "quench_ps": 13.8, "partly_crystallised": false, "density_g_cm3": 5.129, "optical_permittivity_zz": 3.882, "gap_ev": {"r2scan": 3.562, "hse06": 4.528, "dielectric_dependent_pbe0": 5.324, "dielectric_dependent_pbe0_with_vibrations": 5.28}, "cations": {"Ca": {"anions_around": 4.917, "median_bond_angstrom": 2.328}, "La": {"anions_around": 5.929, "median_bond_angstrom": 2.438}}, "largest_force_left_ev_angstrom": 0.066, "structure_from_learned_potential": {"lattice_angstrom": [[11.939, 0.0, 0.0], [0.0, 11.939, 0.0], [0.0, 0.0, 11.939]], "sites_fractional": [["O", 0.9595, 0.3289, 0.0905], ["La", 0.4527, 0.8017, 0.5964], ["La", 0.228, 0.2793, 0.7736], ["O", 0.3906, 0.4861, 0.2354], ["La", 0.6626, 0.3463, 0.8727], ["La", 0.9548, 0.9661, 0.2475], ["O", 0.958, 0.8704, 0.7296], ["O", 0.5865, 0.9338, 0.8493], ["O", 0.3961, 0.7614, 0.4083], ["O", 0.6259, 0.5354, 0.8656], ["Ca", 0.1973, 0.4781, 0.3171], ["O", 0.307, 0.4345, 0.4678], ["La", 0.0328, 0.4522, 0.9503], ["O", 0.8149, 0.7916, 0.9174], ["La", 0.1228, 0.2237, 0.1727], ["Ca", 0.3701, 0.0854, 0.5176], ["Ca", 0.1457, 0.9144, 0.6945], ["O", 0.6387, 0.7609, 0.0899], ["La", 0.8711, 0.172, 0.0059], ["O", 0.6401, 0.8897, 0.3022], ["La", 0.4559, 0.5748, 0.8118], ["Ca", 0.2284, 0.7093, 0.8433], ["O", 0.8492, 0.0168, 0.8894], ["O", 0.7361, 0.0377, 0.6578], ["O", 0.312, 0.2508, 0.175], ["La", 0.9155, 0.4531, 0.2465], ["O", 0.4736, 0.3543, 0.9536], ["O", 0.8091, 0.0381, 0.1446], ["La", 0.9845, 0.882, 0.9496], ["O", 0.1852, 0.2982, 0.9641], ["Ca", 0.4304, 0.5745, 0.4028], ["O", 0.4054, 0.7646, 0.7835], ["O", 0.0686, 0.6685, 0.9326], ["O", 0.3769, 0.0795, 0.8967], ["O", 0.0617, 0.3453, 0.3243], ["O", 0.1095, 0.1029, 0.7595], ["O", 0.0919, 0.4178, 0.7482], ["O", 0.3252, 0.615, 0.9762], ["La", 0.491, 0.805, 0.2243], ["La", 0.6777, 0.5948, 0.5078], ["Ca", 0.7511, 0.6256, 0.9691], ["Ca", 0.9644, 0.6939, 0.4607], ["O", 0.2661, 0.924, 0.543], ["O", 0.3684, 0.2008, 0.6633], ["O", 0.5006, 0.214, 0.4655], ["La", 0.406, 0.8953, 0.9342], ["O", 0.1586, 0.7103, 0.6759], ["La", 0.4543, 0.3709, 0.5935], ["La", 0.1571, 0.6974, 0.1064], ["O", 0.4902, 0.596, 0.597], ["O", 0.0766, 0.0914, 0.3166], ["O", 0.5118, 0.9836, 0.5809], ["O", 0.882, 0.5268, 0.8564], ["O", 0.777, 0.3347, 0.3064], ["O", 0.1345, 0.5074, 0.1338], ["La", 0.8967, 0.4162, 0.687], ["Ca", 0.1846, 0.0772, 0.9302], ["O", 0.7893, 0.1124, 0.3968], ["O", 0.8956, 0.2493, 0.5789], ["O", 0.875, 0.8477, 0.3869], ["Ca", 0.7047, 0.1653, 0.2386], ["O", 0.5007, 0.9721, 0.0894], ["O", 0.6687, 0.7817, 0.5875], ["O", 0.6012, 0.2754, 0.7081], ["La", 0.7092, 0.9494, 0.4684], ["Ca", 0.9605, 0.209, 0.4119], ["La", 0.6867, 0.9389, 0.0228], ["O", 0.0426, 0.064, 0.057], ["La", 0.751, 0.8661, 0.7491], ["O", 0.2838, 0.8172, 0.1997], ["O", 0.7289, 0.4387, 0.5941], ["O", 0.1951, 0.8893, 0.8957], ["La", 0.6959, 0.2753, 0.4947], ["O", 0.776, 0.5467, 0.1398], ["La", 0.2227, 0.8241, 0.3843], ["O", 0.5563, 0.2733, 0.2067], ["La", 0.7681, 0.7304, 0.2434], ["O", 0.9727, 0.5774, 0.6034], ["O", 0.1419, 0.6445, 0.3989], ["O", 0.8372, 0.5966, 0.3705], ["O", 0.5986, 0.6439, 0.314], ["La", 0.9107, 0.1117, 0.7188], ["La", 0.5376, 0.0957, 0.7356], ["La", 0.4714, 0.1779, 0.0563], ["Ca", 0.417, 0.3098, 0.3251], ["O", 0.3246, 0.4531, 0.7248], ["Ca", 0.9753, 0.6786, 0.7632], ["O", 0.9915, 0.8033, 0.1415], ["O", 0.8612, 0.269, 0.8341], ["O", 0.5679, 0.4339, 0.419], ["La", 0.619, 0.459, 0.2298], ["La", 0.3258, 0.4347, 0.0585], ["O", 0.6645, 0.1805, 0.9979], ["La", 0.1742, 0.5378, 0.6013]]}, "structure_after_r2scan": {"lattice_angstrom": [[12.134, 0.407, 0.722], [0.407, 11.629, 0.025], [0.722, 0.025, 12.065]], "sites_fractional": [["O", 0.9528, 0.3139, 0.112], ["La", 0.434, 0.7763, 0.616], ["La", 0.2804, 0.2965, 0.8219], ["O", 0.3373, 0.5147, 0.2543], ["La", 0.6939, 0.353, 0.8083], ["La", 0.914, 0.0012, 0.248], ["O", 0.941, 0.8437, 0.6538], ["O", 0.5845, 0.9263, 0.8601], ["O", 0.3826, 0.7911, 0.4194], ["O", 0.6198, 0.5181, 0.9051], ["Ca", 0.169, 0.5213, 0.3554], ["O", 0.2888, 0.461, 0.4836], ["La", 0.021, 0.4727, 0.9655], ["O", 0.8162, 0.7717, 0.8818], ["La", 0.1248, 0.2094, 0.1581], ["Ca", 0.3859, 0.0641, 0.5248], ["Ca", 0.1239, 0.8916, 0.6353], ["O", 0.6664, 0.7685, 0.1032], ["La", 0.8622, 0.1849, 0.007], ["O", 0.5864, 0.9433, 0.3364], ["La", 0.451, 0.5543, 0.8485], ["Ca", 0.2298, 0.7302, 0.8526], ["O", 0.8454, 0.0135, 0.8951], ["O", 0.7381, 0.0371, 0.6501], ["O", 0.3111, 0.2528, 0.1679], ["La", 0.935, 0.4389, 0.2665], ["O", 0.4075, 0.3658, 0.9366], ["O", 0.767, 0.0682, 0.1372], ["La", 0.9794, 0.8722, 0.9437], ["O", 0.1653, 0.3237, 0.9916], ["Ca", 0.4229, 0.5899, 0.3992], ["O", 0.417, 0.7549, 0.8147], ["O", 0.0571, 0.6726, 0.8956], ["O", 0.3565, 0.0835, 0.9162], ["O", 0.0924, 0.3313, 0.3268], ["O", 0.0767, 0.9919, 0.7879], ["O", 0.1165, 0.4117, 0.7726], ["O", 0.2965, 0.6166, 0.9855], ["La", 0.5079, 0.8159, 0.2424], ["La", 0.694, 0.5635, 0.4967], ["Ca", 0.7467, 0.6172, 0.9731], ["Ca", 0.9436, 0.7266, 0.4786], ["O", 0.2059, 0.0146, 0.5062], ["O", 0.3797, 0.1892, 0.67], ["O", 0.4654, 0.1956, 0.4241], ["La", 0.402, 0.8931, 0.9749], ["O", 0.2392, 0.7423, 0.6639], ["La", 0.4581, 0.35, 0.5639], ["La", 0.1549, 0.7299, 0.1311], ["O", 0.5036, 0.593, 0.5815], ["O", 0.0872, 0.0555, 0.2973], ["O", 0.5171, 0.9541, 0.6079], ["O", 0.8808, 0.5047, 0.8467], ["O", 0.7673, 0.3775, 0.3591], ["O", 0.0985, 0.5396, 0.1527], ["La", 0.9564, 0.3936, 0.6768], ["Ca", 0.1705, 0.0507, 0.9173], ["O", 0.7658, 0.0983, 0.3843], ["O", 0.9491, 0.2134, 0.5666], ["O", 0.8527, 0.8555, 0.3646], ["Ca", 0.6169, 0.124, 0.2797], ["O", 0.5072, 0.9901, 0.0993], ["O", 0.7249, 0.7411, 0.5739], ["O", 0.6081, 0.2717, 0.6582], ["La", 0.6937, 0.9341, 0.4771], ["Ca", 0.0999, 0.1709, 0.4432], ["La", 0.6878, 0.9441, 0.0115], ["O", 0.02, 0.0754, 0.048], ["La", 0.7344, 0.8459, 0.7336], ["O", 0.3192, 0.8304, 0.1753], ["O", 0.778, 0.424, 0.6198], ["O", 0.1945, 0.8707, 0.9746], ["La", 0.7657, 0.2459, 0.5111], ["O", 0.8179, 0.5407, 0.1318], ["La", 0.2236, 0.8841, 0.3522], ["O", 0.5579, 0.2862, 0.1811], ["La", 0.8022, 0.7188, 0.2312], ["O", 0.0221, 0.5719, 0.5944], ["O", 0.1208, 0.7271, 0.3495], ["O", 0.8647, 0.6018, 0.3744], ["O", 0.6152, 0.6443, 0.3177], ["La", 0.9107, 0.0737, 0.7169], ["La", 0.5424, 0.0962, 0.748], ["La", 0.4724, 0.1941, 0.0414], ["Ca", 0.3975, 0.3253, 0.3097], ["O", 0.3526, 0.4514, 0.7264], ["Ca", 0.9479, 0.6678, 0.7592], ["O", 0.9603, 0.8237, 0.1317], ["O", 0.8741, 0.2527, 0.8135], ["O", 0.5329, 0.4288, 0.3929], ["La", 0.6451, 0.4465, 0.2327], ["La", 0.2848, 0.4478, 0.0905], ["O", 0.6282, 0.1905, 0.9025], ["La", 0.2055, 0.5462, 0.641]]}, "run_times": ["r²SCAN and HSE06 on the channel's crystal in our DFT code (4 atoms): 11 s on 16 vCPUs (Intel Xeon).", "melt, quench and vibrations of the glass with PET-MAD, 6 runs (94 atoms): 1,163 to 2,725 s each on 4 vCPUs (AMD EPYC, Intel Xeon).", "r²SCAN relaxation of the glass in our DFT code, 6 runs (94 atoms): 136 to 873 s each on 16 vCPUs (AMD EPYC, Intel Xeon).", "levels of the glass in our DFT code, once with HSE06 and twice with dielectric-dependent PBE0, 6 runs (94 atoms): 455 to 808 s each on 16 vCPUs (AMD EPYC, Intel Xeon).", "melt and quench of the insulator on the channel with PET-MAD, 10 runs (278 atoms): 1,250 to 2,015 s each on 16 vCPUs (AMD EPYC).", "r²SCAN relaxation of the stack in our DFT code, 10 runs (368 atoms): 431 to 1,624 s each on 16 vCPUs (AMD EPYC, Intel Xeon)."]}